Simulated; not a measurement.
{"formula": "Cs3Ce2TbS6", "space_group": "C2/m", "property": "refractive index and optical absorption", "method": {"name": "r²SCAN+rVV10 by independent particles, moved to HSE06's gap, without excitons, local fields, phonons or spin–orbit coupling", "program": "our DFT code", "known_error": "We have no test on magnets or with 4f electrons held in the core, and in our tests on 54 other crystals with direct gaps over 1.2 eV, it missed the refractive index measured below the gap by 3% on average."}, "notes": ["Spin–orbit coupling, which is left out, splits a partly filled f shell, and may change the gap and this spectrum markedly.", "The onsets share the error of HSE06's gap. We have no test on such magnets, and in our tests on 44 magnetic insulators of 3d metals HSE06 missed the measured gap by 0.7 eV on average.", "Coordinates of k are in the reciprocal axes of the conventional cell.", "The remaining notes are on the crystal's structure and ground state.", "Tb is calculated as trivalent, with its 4f electrons held in the core, so their moment and levels are left out. Its PAW file is pslibrary's, regenerated with an added f projector that was set by agreement with VASP.", "r²SCAN leaves the 4f electron of trivalent Ce at the Fermi level, which can make an insulator a metal. A partly filled 4f shell has several states in r²SCAN, and a calculation can end in one that is up to 0.1 eV per atom above the lowest.", "Beside the open 4f shell of trivalent Ce, Eu or Yb, the gap in r²SCAN+rVV10 usually opens at the 4f levels, and was 4 to 8 times too narrow in our tests on five oxides.", "r²SCAN+rVV10 can choose the wrong magnetic order, or give one to a crystal that really has none."], "caution": "Some of these results are doubtful; see the notes after them.", "values": {"refractive_index_at_long_wavelengths": 2.02, "electronic_permittivity": 4.06, "refractive_index_at_589_nm": 2.07, "refractive_index_at_589_nm_by_polarisation": {"perpendicular to the ab plane": 2.02, "along a": 2.09, "along b": 2.09}, "birefringence_at_long_wavelengths": 0.062, "birefringence_at_589_nm": 0.072, "abbe_number": 24, "onset_of_direct_absorption_at_1_per_μm_eV": 3.05, "onset_above_band_gap_eV": 0.19, "onset_of_direct_absorption_at_10_per_μm_eV": 5.22, "direct_absorption_at_589_nm_per_μm": 0, "efficiency_of_an_ideal_solar_cell_0.5_μm_thick_by_direct_absorption_percent": 3.9}, "structure": {"cell": {"a": 7.269, "b": 12.59, "c": 8.38, "beta": 106.8}, "sites": [["Cs", "2a", 0, 0, 0], ["Cs", "4g", 0, 0.3323, 0], ["Ce", "4h", 0, 0.1666, 0.5], ["Tb", "2d", 0, 0.5, 0.5], ["S", "4i", 0.238, 0, 0.6866], ["S", "8j", 0.2241, 0.3379, 0.686]], "relaxed_in": "r²SCAN+rVV10", "starting_structure": "a calculated one from the Alexandria database"}, "ground_state": {"method": "r²SCAN+rVV10", "program": "our DFT code", "energy_above_hull_meV_per_atom": 5, "magnetic_order_without_the_4f_moments_of_Tb": "antiferromagnetic", "kind_of_order_is_decided_in_this_method": false}, "notes_on_the_results": {"notes": ["Every transition is moved up by 2.18 eV, which makes the least direct gap 2.86 eV, as in HSE06. That is also its band gap.", "The transition across r²SCAN+rVV10's least direct gap, at the zone-boundary point k = (0, 1, 0), is weak: its Kane energy 2|p|²/m is 0.01 eV, as a mean over polarisations. The first transition at that point whose mean Kane energy is 1 eV or more lies 2.28 eV higher.", "Some polarisation reaches 1 per μm at 2.98 eV, and at 3.18 eV all of them do, a spread of 0.20 eV. The first polarisation lies along b and the last nearly perpendicular to the ab plane, 90° apart.", "Up to 10 eV, the mean ε₂, smoothed by 0.1 eV, has peaks of 0.23 at 3.2 eV, 5.0 at 6.2 eV and 8.5 at 9.3 eV.", "Sunlight (AM1.5G) offers 2.7 mA/cm² above the band gap of 2.86 eV, of which a film 500 nm thick on a mirror, with no reflection at its front, absorbs 1.7. With only the radiative loss of a perfect absorber with that gap, a film's efficiency would be 3.9%. That is as uncertain as the absorption near the edge.", "The shift exceeds the gap that it corrects, so the strength of the absorption near the edge is uncertain. Where that absorption is strong, the index is uncertain too, even at long wavelengths. In a magnet one shift for all transitions is crude, and those within an ion's own shell, which colour many such crystals, are missing. The 4f electrons of Tb are held in the core, so every transition from or to them is missing, and the real crystal can absorb light below these onsets. r²SCAN+rVV10 misplaces the f levels of Ce, so the transitions from or to them are unreliable.", "The remaining notes are on the crystal's structure and ground state.", "The magnetic order is undecided, since the lowest states are too close to rank with confidence.", "The gap depends on the order: in r²SCAN+rVV10 and on the same k-points, another state, with a net moment of 2.0 μB per formula unit, has a gap that is 0.09 eV narrower."]}, "run_times": {"this_property": ["Our DFT code, HSE06 single point with band energies (12 atoms, 3×3×3 k-mesh, bands at 5 k-points, spin-polarised): 4.8 min on 16 vCPUs (AMD EPYC).", "Our DFT code, r²SCAN+rVV10 single point with independent-particle optics, 2 runs (12 atoms, 100 k-points, spin-polarised): 1.8 min (1 k-point for the optics, 49 empty bands) and 13 min (94 empty bands, k·p interpolation between the k-points) on 16 vCPUs (Intel Xeon).", "Together these used 5.3 vCPU-hours."]}}